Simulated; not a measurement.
{"formula": "Sr3Hf2VO9", "space_group": "C2/m", "property": "effective masses", "method": {"name": "r²SCAN+U without spin–orbit coupling or phonons, as the bare bands' conductivity masses, averaged over each edge's carriers at 300 K", "program": "The DFT code and BoltzTraP2 26.3.1"}, "notes": ["A carrier's mass is the harmonic mean over directions.", "The distance to the next band is the least at one k-point, among the states within 0.1 eV of the edge.", "The masses are averaged over magnetic domains.", "The moments are held in their order, which a real crystal may have lost at 300 K. Another order, even of nearly the same energy, can halve or double a heavy mass.", "Values are capped at 50 mₑ. A heavier mass is only rough, and the interpolation's noise can make it far too light.", "These masses can depend strongly on the U, and with the same U two codes differed by a quarter in one of our tests. Real carriers in such a crystal may hop as small polarons, which are left out.", "The remaining notes are on the crystal's structure and ground state.", "r²SCAN+U can choose the wrong magnetic order, or give one to a crystal that really has none.", "A U can give moments to a compound with one d electron that really has none, as it does the metal SrVO₃, and VO₂, whose ions really pair.", "With a U, an order of the d orbitals can distort a crystal far more than it really does."], "caution": "Some of these results are doubtful; see the notes after them.", "structure": {"cell": {"a": 9.811, "b": 5.729, "c": 6.98, "beta": 91.06}, "sites": [["Sr", "2a", 0, 0, 0], ["Sr", "4i", 0.3338, 0, 0.3355], ["Hf", "4i", 0.3313, 0, 0.8251], ["V", "2c", 0, 0, 0.5], ["O", "2b", 0, 0.5, 0], ["O", "4e", 0.25, 0.25, 0], ["O", "4i", 0.143, 0, 0.6767], ["O", "8j", 0.0948, 0.2451, 0.3509]], "relaxed_in": "r²SCAN+U (U = 1 eV on V)", "starting_structure": "a calculated one from the Alexandria database"}, "values": {"electron_mass_mₑ": 1.3, "electron_masses_by_direction_mₑ": {"at 9° from [101]": 0.81, "along b": 1.8, "at 26° from c": 1.8}, "electron_density_of_states_mass_mₑ": 2.6, "effective_density_of_conduction_states_at_300_K_per_cm3": 1e+20, "distance_to_the_next_conduction_band_of_its_spin_eV": 0.07, "hole_mass_mₑ": 5.1, "hole_masses_by_direction_mₑ": {"at 17° from [10−1]": 3.3, "along b": 3.8, "at 2° from [101]": "over 50"}, "hole_density_of_states_mass_mₑ": 6.2, "effective_density_of_valence_states_at_300_K_per_cm3": 3.9e+20, "distance_to_the_next_valence_band_of_its_spin_eV": 1.1}, "ground_state": {"method": "r²SCAN+U", "program": "dft", "energy_above_hull_meV_per_atom": 34, "magnetic_order": "antiferromagnetic"}, "notes_on_the_results": {"notes": ["Holes: 3.26 mₑ at 17° from [10−1], 3.76 along b and 84 at 2° from [101], with a harmonic mean of 5.14. Their density-of-states mass, with all bands and valleys, is 6.22 mₑ. At the edge's own wavevector, the next band of its spin lies 1.42 eV lower. Among the states within 0.1 eV of the edge, that vertical distance falls to about 1.10 eV.", "The gap of these bands, 1.14 eV, is well under HSE06's, 2.71, but HSE06 can overstate the gaps of such compounds, so either may be the nearer.", "The magnetic cell is twice as large as the crystal's primitive cell. That folds the bands, so the next band can be the same one, brought from another wavevector.", "The remaining notes are on the crystal's structure and ground state.", "The crystal's relaxation began in space group P-3m1 with 15 atoms in the primitive cell, and didn't keep that symmetry."], "on_the_method": {"known_error": "We have no test on magnets or on bands as narrow as its holes', whose masses depend strongly on the functional and the U, and whose real carriers often hop as small polarons."}}, "run_times": {"this_property": ["r²SCAN+U single point with band energies, 5 runs (30 atoms, 112 k-points, spin-polarised): from 81 s (bands at 82 k-points) to 2.8 min (bands at 320 k-points) on 16 vCPUs (AMD EPYC), summing to 11 min.", "BoltzTraP2, band interpolation and Boltzmann transport (30 atoms, 6 bands, 604 irreducible k-points): 6 s on 4 vCPUs (Intel Xeon).", "Together these used 3.0 vCPU-hours."]}}